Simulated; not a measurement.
{"formula": "KSbO3", "space_group": "Fd-3m", "property": "phonon spectrum", "method": {"name": "harmonic phonons by finite displacements in r²SCAN", "program": "The DFT code for the forces and phonopy 4.13 for the interpolation, with our own scripts for the force constants and sums", "known_error": "In our tests of r²SCAN on insulators without moments, the highest optical frequency at Γ, without any longitudinal shift, was typically 1.3% from the measured one (91 crystals) and the entropy at 298 K 1.2% (62), with nine in ten within about 6 and 4%, but one soft polar mode was 30% too low."}, "notes": ["The force constants are from frozen waves at 3 distinct wavevectors, on a superlattice that is at least 14 Å across.", "The LO–TO splitting is from Born charges and ε∞ found by perturbation theory with r²SCAN.", "The sums over the modes are given whether or not the crystal survives to each temperature, and leave out anharmonicity and thermal expansion.", "An instability between the calculated wavevectors could be missed, as could a weak one to a uniform strain.", "The Debye temperature is that of a Debye spectrum with the same mean frequency, and can lie far from the usual one, which rests on the sound waves.", "The dispersion's lines are in the reciprocal axes of the conventional cell, and run from Γ up to the wave that doubles the primitive cell. A point with * is interpolated, which is least sure for the lowest branches, and can make a real mode imaginary. At ζ = 0 the longitudinal modes have their shift for that direction.", "The values leave out spin–orbit coupling.", "The remaining notes are on the crystal's structure and ground state.", "A real form can lie above another if it is made at high pressure or temperature. DFT can also misrank two forms, as r²SCAN puts rutile above anatase, and hcp Co above bcc.", "The gap in r²SCAN is typically 20 to 30% too narrow, by our tests."], "caution": "The crystal's structure or ground state is in some doubt; see the notes after the results.", "values": {"has_imaginary_modes": false, "highest_frequency_cm-1": 794, "optical_frequencies_at_gamma_cm-1": [42, 42, 42, 122, 123, 123, 128, 128, 128, 179, 179, 179, 179, 179, 179, 236, 236, 236, 247, 247, 252, 252, 252, 279, 279, 279, 306, 306, 306, 331, 361, 361, 361, 364, 364, 419, 419, 419, 450, 450, 450, 451, 451, 487, 504, 546, 546, 546, 645, 645, 645, 695, 695, 695, 775, 775, 775], "frequencies_at_zone_boundary_cm-1": {"L": [38, 38, 75, 77, 77, 107, 126, 126, 142, 155, 160, 160, 167, 179, 179, 186, 186, 196, 222, 222, 235, 236, 236, 236, 246, 246, 283, 283, 285, 302, 308, 308, 309, 332, 332, 366, 400, 400, 412, 412, 432, 432, 450, 456, 456, 489, 499, 501, 546, 606, 606, 620, 620, 671, 671, 695, 734, 781, 781, 794], "X": [40, 40, 90, 90, 110, 110, 127, 127, 134, 134, 175, 175, 184, 184, 194, 194, 196, 196, 210, 210, 212, 212, 230, 230, 256, 256, 282, 282, 298, 298, 299, 299, 321, 321, 349, 349, 406, 406, 415, 415, 422, 422, 444, 444, 489, 489, 496, 496, 585, 585, 600, 600, 641, 641, 681, 681, 767, 767, 790, 790]}, "dispersion_cm-1": {"(ζ, 0, 0)": {"ζ = 0": [0, 0, 0, 42, 42, 47, 122, 123, 123, 128, 128, 128, 179, 179, 179, 179, 179, 180, 236, 236, 236, 247, 247, 252, 252, 279, 279, 279, 282, 306, 306, 306, 331, 361, 361, 364, 364, 365, 419, 419, 450, 450, 450, 451, 451, 487, 493, 504, 546, 546, 546, 645, 645, 695, 695, 695, 752, 775, 775, 775], "ζ = 1/2*": [40, 40, 61, 70, 70, 107, 113, 128, 132, 139, 139, 147, 168, 168, 185, 185, 190, 191, 228, 228, 229, 234, 241, 241, 252, 268, 277, 289, 289, 301, 312, 312, 315, 323, 357, 357, 378, 399, 414, 414, 434, 437, 449, 449, 470, 490, 493, 503, 557, 557, 581, 633, 633, 681, 687, 687, 757, 773, 783, 783], "ζ = 1": [40, 40, 90, 90, 110, 110, 127, 127, 134, 134, 175, 175, 184, 184, 194, 194, 196, 196, 210, 210, 212, 212, 230, 230, 256, 256, 282, 282, 298, 298, 299, 299, 321, 321, 349, 349, 406, 406, 415, 415, 422, 422, 444, 444, 489, 489, 496, 496, 585, 585, 600, 600, 641, 641, 681, 681, 767, 767, 790, 790]}, "(ζ, ζ, 0)": {"ζ = 0": [0, 0, 0, 42, 42, 47, 122, 123, 123, 128, 128, 128, 179, 179, 179, 179, 179, 180, 236, 236, 236, 247, 247, 252, 252, 279, 279, 279, 282, 306, 306, 306, 331, 361, 361, 364, 364, 365, 419, 419, 450, 450, 450, 451, 451, 487, 493, 504, 546, 546, 546, 645, 645, 695, 695, 695, 752, 775, 775, 775], "ζ = 1/2*": [36, 41, 72, 79, 100, 108, 123, 124, 139, 139, 156, 162, 165, 177, 183, 183, 184, 209, 219, 220, 224, 231, 243, 244, 245, 256, 276, 283, 291, 300, 301, 309, 318, 322, 350, 351, 400, 403, 415, 415, 430, 431, 441, 455, 466, 491, 494, 501, 564, 566, 606, 629, 644, 651, 674, 689, 749, 778, 782, 792], "ζ = 1": [40, 40, 90, 90, 110, 110, 127, 127, 134, 134, 175, 175, 184, 184, 194, 194, 196, 196, 210, 210, 212, 212, 230, 230, 256, 256, 282, 282, 298, 298, 299, 299, 321, 321, 349, 349, 406, 406, 415, 415, 422, 422, 444, 444, 489, 489, 496, 496, 585, 585, 600, 600, 641, 641, 681, 681, 767, 767, 790, 790]}, "(ζ, ζ, ζ)": {"ζ = 0": [0, 0, 0, 42, 42, 47, 122, 123, 123, 128, 128, 128, 179, 179, 179, 179, 179, 180, 236, 236, 236, 247, 247, 252, 252, 279, 279, 279, 282, 306, 306, 306, 331, 361, 361, 364, 364, 365, 419, 419, 450, 450, 450, 451, 451, 487, 493, 504, 546, 546, 546, 645, 645, 695, 695, 695, 752, 775, 775, 775], "ζ = 1/4*": [37, 37, 55, 55, 60, 102, 116, 126, 126, 133, 144, 144, 169, 174, 174, 186, 186, 190, 230, 230, 236, 240, 240, 250, 250, 265, 281, 281, 282, 305, 308, 308, 320, 340, 340, 366, 387, 387, 416, 416, 439, 439, 450, 456, 456, 488, 495, 503, 546, 568, 568, 641, 641, 683, 683, 695, 741, 778, 778, 787], "ζ = 1/2": [38, 38, 75, 77, 77, 107, 126, 126, 142, 155, 160, 160, 167, 179, 179, 186, 186, 196, 222, 222, 235, 236, 236, 236, 246, 246, 283, 283, 285, 302, 308, 308, 309, 332, 332, 366, 400, 400, 412, 412, 432, 432, 450, 456, 456, 489, 499, 501, 546, 606, 606, 620, 620, 671, 671, 695, 734, 781, 781, 794]}}, "density_of_states": {"bin_width_cm-1": 40, "percent_of_modes": [2, 3, 5, 9, 10, 10, 6, 10, 5, 2, 9, 5, 5, 1, 3, 4, 4, 2, 1, 5]}, "mean_frequency_cm-1": 347, "mean_frequency_by_element_cm-1": {"K": 148, "Sb": 242, "O": 449}, "debye_temperature_of_the_mean_frequency_K": 666, "widest_gap_cm-1": 42, "branch_groups": [{"branches": 48, "range_cm-1": [0, 504], "kinetic_energy_percent": {"O": 51, "K": 25, "Sb": 24}}, {"branches": 8, "range_cm-1": [546, 695], "kinetic_energy_percent": {"O": 97}}, {"branches": 4, "range_cm-1": [734, 794], "kinetic_energy_percent": {"O": 96}}], "zero_point_energy_meV_per_atom": 64.6, "vibrational_free_energy_meV_per_atom": {"50 K": 64, "100 K": 62, "200 K": 52, "298 K": 35, "600 K": -55, "1000 K": -230}, "vibrational_entropy_J_per_K_mol_atoms": {"50 K": 1.7, "100 K": 5.4, "200 K": 13.7, "298 K": 20.6, "600 K": 35.7, "1000 K": 47.9}, "isochoric_heat_capacity_J_per_K_mol_atoms": {"50 K": 3.1, "100 K": 8.3, "200 K": 15.5, "298 K": 19.3, "600 K": 23.2, "1000 K": 24.3}, "isochoric_specific_heat_at_298_K_J_per_g_K": 0.462, "mean_on_site_force_constant_N_per_m": {"K": 64, "Sb": 551, "O": 222}, "rms_displacement_along_one_axis_at_298_K_Å": {"K": 0.169, "Sb": 0.051, "O": 0.078}, "rms_displacement_along_one_axis_at_0_K_Å": {"K": 0.066, "Sb": 0.028, "O": 0.055}}, "structure": {"origin_choice": 2, "cell": {"a": 10.491}, "sites": [["K", "16c", 0, 0, 0], ["Sb", "16d", 0.5, 0.5, 0.5], ["O", "48f", 0.4305, 0.125, 0.125]], "relaxed_in": "r²SCAN", "starting_structure": "a calculated one from the Materials Project"}, "ground_state": {"method": "r²SCAN", "program": "dft", "energy_above_hull_meV_per_atom": 20, "magnetic_order": "none"}, "notes_on_the_results": {"notes": ["The optical frequencies at Γ are without the shift of the longitudinal modes, which takes none above the highest.", "The zone's boundary is listed only where a wave doubles the cell. The softest mode there has 99% of its kinetic energy on K, and moves the atoms mostly across the wavevector. K moves furthest.", "The remaining notes are on the crystal's structure and ground state.", "The crystal lies 20 meV per atom above another structure of this formula, a measured one (COD 1011292) in space group Pn-3."]}, "run_times": {"this_property": ["r²SCAN single point (20 atoms, 128 k-points): 9 s on 4 vCPUs (AMD EPYC).", "r²SCAN single point, 18 runs: from 11 s to 66 s (both of those: 20 atoms, 128 k-points) on 16 vCPUs, summing to 8.4 min.", "r²SCAN DFPT permittivity and Born charges with their ground state (20 atoms, 4×4×4 k-mesh, further k-points of its own for the field's response): 12 s on 16 vCPUs (AMD EPYC).", "phonopy, phonon spectrum and thermal properties from given force constants (20 atoms): 3 s on 4 vCPUs (AMD EPYC).", "phonopy, phonon density of states from given force constants (20 atoms): 3 s on 4 vCPUs (AMD EPYC).", "phonopy, phonon dispersion from given force constants (20 atoms): 2 s on 4 vCPUs (AMD EPYC).", "Together these used 2.3 vCPU-hours."]}}